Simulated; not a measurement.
{"formula": "YCu2O4", "space_group": "I4_1/a", "property": "altermagnetism and spin splitting", "method": {"name": "r²SCAN", "program": "dft", "known_error": "Its classing of a given order agreed with a second analysis for all 137 antiferromagnets in our tests, and r²SCAN overstated the largest splitting by 40% in the one metal that we set against photoemission (Yang et al., arXiv:2405.12575)."}, "notes": ["A mean splitting is over a k-mesh with points where symmetry allows no splitting, which in our tests made it typically 5% too low, and can hide most of a small one.", "The remaining notes are on the crystal's structure and ground state.", "r²SCAN can choose the wrong magnetic order, or give one to a crystal that really has none."], "caution": "The crystal's structure or ground state is in some doubt; see the notes after the results.", "structure": {"origin_choice": 2, "cell": {"a": 5.637, "c": 9.561}, "sites": [["Y", "4a", 0, 0.25, 0.125], ["Cu", "8d", 0, 0, 0.5], ["O", "16f", 0.1465, 0.0405, 0.3232]], "relaxed_in": "r²SCAN", "starting_structure": "a calculated one from the Alexandria database"}, "values": {"is_altermagnet": true, "largest_spin_moment_within_a_sphere_μB": 0.57, "wave_type": "d", "mean_splitting_in_the_top_1_eV_of_filled_states_eV": 0.036, "mean_splitting_in_the_bottom_1_eV_of_empty_states_eV": 0.062, "largest_splitting_in_those_filled_states_eV": 0.142, "is_clearly_below_other_sorts_of_order": false, "best_other_order_less_best_altermagnet_meV_per_magnetic_atom": null}, "ground_state": {"method": "r²SCAN", "program": "dft", "energy_above_hull_meV_per_atom": 0, "magnetic_order": "antiferromagnetic"}, "notes_on_the_results": {"notes": ["In the calculated order, spins are opposed in all of the Cu–Cu pairs at 2.82 Å. The real crystal's pattern can be another.", "It is an altermagnet, of d-wave type. No translation or inversion takes one spin's atoms to the other's, but a twofold rotation does. So the two spins' bands are split, with a sign that changes across two surfaces through Γ. Of the orders that were searched, the best that isn't an altermagnet came out no higher than it. That compares the best order of each sort on the structure and k-points of the search's rougher runs, and so leaves out what each gains by relaxing. Some planes of its magnetic atoms lie 4.9 Å apart, and with the spins reversed in every other period across those it would be no altermagnet. With no atom moved, that order lies 4.4 meV per magnetic atom higher.", "The splittings leave out spin–orbit coupling, and are between each band and the same band of the other spin at its k-point. The largest splitting found in the top 1 eV of the filled states is 0.14 eV, between −0.18 and −0.04 eV from the valence top, at a point near k = (0.09, 0.33, 0.5). Bands are paired in order of energy, which understates a splitting where they cross. Here k is in the reciprocal axes of the conventional cell.", "The remaining notes are on the crystal's structure and ground state.", "In its magnetic order, a distortion strains the crystal by up to 1.8% and shifts atoms by up to 0.05 Å, which is averaged out in the structure that is given.", "Without a U, the gap in r²SCAN of a compound with moments on an open d shell can be several times too narrow."]}, "run_times": {"this_property": ["r²SCAN single point, 2 runs (spin-polarised): 21 s (28 atoms, 64 k-points) and 27 s (14 atoms, 128 k-points) on 16 vCPUs."]}}